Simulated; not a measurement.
{"formula": "CaFe2O(BO3)2", "space_group": "R32", "property": "dielectric response", "method": {"name": "r²SCAN+U (U = 2.5 eV on Fe) finite displacements for the vibrations and the Born charges, by forces and Berry phases, and HSE06 perturbation theory for the electronic permittivity, at 0 K, in its magnetic order and averaged over that order's domains", "program": "dft", "known_error": "In our tests of this method on magnetic insulators in which HSE06 gave a value, most of them with a U, the electronic permittivity was typically 5% from the measured one (12 crystals, whose mean errors reached 10%), and the static one typically 7% (15, many measured at room temperature, whose mean errors reached 21%)."}, "notes": ["Perturbation theory here doesn't take r²SCAN with spin, so the electronic permittivity is HSE06's, on the same structure.", "The indices and the reflectance, at normal incidence, hold well below the gap and above the vibrations, and the polarisability is by Clausius and Mossotti's relation. A single permittivity is a mean over directions, and the single index and the reflectance follow from the mean electronic permittivity. The principal indices are listed lowest first, and the birefringence is their spread.", "Tensors have x along a and y in the plane of a and b, and a Born tensor is that of the atom at its site's listed position, with a row for each direction of the field. An element's sites are numbered in the structure's order.", "The listed frequencies are harmonic, at Γ and transverse, with each degenerate set given once. Stability away from Γ wasn't calculated.", "The static permittivity is for a cell that keeps its shape, so it leaves out any part from a piezoelectric strain.", "The remaining notes are on the crystal's structure and ground state.", "In our tests on oxides, the gap in r²SCAN with a U missed measured ones by 0.5 eV on average, and was about as often too wide as too narrow.", "r²SCAN+U can choose the wrong magnetic order, or give one to a crystal that really has none."], "caution": "Some of these results are doubtful; see the notes after them.", "values": {"static_permittivity": 6.23, "electronic_permittivity": 2.91, "ionic_permittivity": 3.32, "refractive_index": 1.71, "principal_refractive_indices": [1.678, 1.678, 1.764], "birefringence": 0.086, "reflectance_below_the_gap": 0.068, "electronic_polarisability_Å3_per_formula_unit": 15.9, "static_permittivity_tensor": [[6.23, 0, 0], [0, 6.23, 0], [0, 0, 6.22]], "electronic_permittivity_tensor": [[2.81, 0, 0], [0, 2.81, 0], [0, 0, 3.11]], "born_charges_e": [{"site": "Ca", "mean": 2.64, "tensor": [[2.35, 0, 0], [0, 2.35, 0], [0, 0, 3.23]]}, {"site": "Fe", "mean": 2.86, "tensor": [[2.7, -0.24, 0], [0.24, 2.7, 0], [0, 0, 3.18]]}, {"site": "B", "mean": 2.28, "tensor": [[3.14, -0.61, 0], [0.61, 3.14, 0], [0, 0, 0.56]]}, {"site": "O1", "mean": -1.59, "tensor": [[-0.79, 0, 0], [0, -0.79, 0], [0, 0, -3.2]]}, {"site": "O2", "mean": -1.89, "tensor": [[-2.35, 0.78, 0.4], [0.55, -2.06, 0.05], [0.6, 0.13, -1.25]]}], "infrared_active_frequencies_cm-1": [28, 122, 181, 195, 213, 256, 261, 386, 398, 415, 658, 660, 716, 925, 973, 1234, 1243], "permittivity_that_each_adds": [0.01, 0.02, 0.3, 0.27, 0.58, 0.01, 0.32, 0.48, 0.36, 0.28, 0.01, 0.09, 0.1, 0.08, 0.0, 0.4, 0.01], "other_optical_frequencies_cm-1": [213, 347, 485, 739, 974], "highest_polar_longitudinal_frequency_cm-1": 1372}, "structure": {"cell": {"a": 4.927, "c": 24.367}, "sites": [["Ca", "3a", 0, 0, 0], ["Fe", "6c", 0, 0, 0.4271], ["B", "6c", 0, 0, 0.2702], ["O", "3b", 0, 0, 0.5], ["O", "18f", 0.0145, 0.7289, 0.2716]], "relaxed_in": "r²SCAN+U (U = 2.5 eV on Fe)", "starting_structure": "a calculated one from the Alexandria database"}, "ground_state": {"method": "r²SCAN+U", "program": "dft", "energy_above_hull_meV_per_atom": 73, "magnetic_order": "antiferromagnetic"}, "notes_on_the_results": {"notes": ["Of the 3.32 that the ions add to the mean permittivity, 0.58 comes from the vibration at 213 cm⁻¹ (kinetic energy 77% O and 15% Ca), 0.48 from that at 386 cm⁻¹ (57% O and 34% Fe) and 0.40 from that at 1234 cm⁻¹ (74% B and 26% O). The lowest vibration that adds 0.1 or more is at 181 cm⁻¹ (50% O, 37% Ca and 11% Fe), and adds 0.30. The polar vibrations' mean frequency, weighted by what each adds and taken over inverse squares, is 281 cm⁻¹. That leaves out those under 181 cm⁻¹, which together add only 0.03.", "The lowest optical vibration's kinetic energy is 70% O and 23% Fe, and the highest one's 74% B and 26% O.", "The lowest vibration at Γ, at 28 cm⁻¹, is too near zero to tell whether the crystal would distort.", "For comparison, the crystal was relaxed again and calculated wholly in PBEsol, with a U of 3.5 eV on Fe. Its volume there is 0.7% smaller. Its gap on the k-mesh is then 2.71 eV. That gives a mean electronic permittivity of 3.40 and a static one of 6.88, with the lowest vibration at 36 cm⁻¹. That relaxation, and any run in PBEsol with phonons or Berry phases, count in this record's times, but not in its values."]}, "run_times": {"this_property": ["r²SCAN+U finite-difference Γ-point phonons with their ground state (24 atoms, 36 k-points, spin-polarised): 7.4 min on 16 vCPUs (AMD EPYC).", "r²SCAN+U single point with Berry-phase polarisation, 37 runs (24 atoms, 75 k-points, spin-polarised): 17 to 37 s each on 16 vCPUs (AMD EPYC), summing to 16 min.", "HSE06 single point (24 atoms, 9 k-points, spin-polarised): 28 s on 16 vCPUs (AMD EPYC).", "HSE06 DFPT permittivity and Born charges with their ground state (24 atoms, 9 k-points, further k-points of its own for the field's response, spin-polarised): 2.2 min on 32 vCPUs (AMD EPYC).", "PBEsol+U single point (24 atoms, 36 k-points, spin-polarised): 17 s on 4 vCPUs (AMD EPYC).", "PBEsol+U single point (24 atoms, 128 k-points, spin-polarised): 20 s on 16 vCPUs (AMD EPYC).", "PBEsol+U relaxation (24 atoms, 36 k-points, spin-polarised, 5 steps): 22 s on 16 vCPUs (AMD EPYC).", "PBEsol+U single point with band energies, 3 runs (24 atoms, 128 k-points, spin-polarised): from 30 s (bands at 46 k-points) to 75 s (bands at 65 k-points) on 16 vCPUs, summing to 2.4 min.", "PBEsol+U DFPT Γ-point phonons, permittivity and Born charges with their ground state (24 atoms, 48 k-points, further k-points of its own for the field's response, spin-polarised): 2.4 min on 16 vCPUs (AMD EPYC).", "Together these used 9.1 vCPU-hours."]}}